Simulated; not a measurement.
{"conductor": "CuAl2 (θ phase)", "boundary": "(101)[010] symmetric tilt boundary", "disorientation_deg": 77, "guest": "Ni in place of Al", "series": ["The resistance that guests add to the (101)[010] symmetric tilt boundary of CuAl2 (θ phase)", "The resistance that Ni adds to conductors' grain boundaries"], "method": "Landauer transmission at zero bias between two semi-infinite perfect crystals, from plane-wave PAW DFT in our DFT code, in r²SCAN, PBEsol and LAK (the meta-GGA of Lebeda, Aschebrock and Kümmel), all on one structure. The junction's potential comes from a slab of 81 atoms, with about 15 Å or more of each crystal, k-points that span 38 Å or more, a Gaussian smearing of 0.1 eV and no search for lower electronic states. Each crystal's potential comes from a bulk run of its own. The plane waves fade out smoothly around 480 eV in r²SCAN, 360 eV in PBEsol and 570 eV in LAK. The conductance per area, G, is averaged over the electrons' energies at 300 K, with the atoms at rest, and is summed over 2,359 inequivalent k-points in r²SCAN, which the program refined. With G₁ and G₂ the perfect crystals' ballistic conductances, the specific resistance is 1/G − (1/G₁ + 1/G₂)/2, a formula that takes the arriving electrons' directions to be randomised. 1 fΩ m² is 10⁻¹⁵ Ω m². Those sizes and methods are of the cell with 4.34 guests per nm². The clean boundary has the same cutoffs, in its own repeat.", "structure_found_by": "The clean boundary is flat, ordered and at 0 K. 2,770 trials on interatomic potentials, ranked by the learned potential PET-MAD, proposed its forms, at the crystal's own composition. r²SCAN relaxed the best in a periodic bicrystal, whose boundaries are about 13 Å apart, and this is the lowest that ended soundly, or the simplest that ties with it. It was then set between two perfect crystals at r²SCAN's lattice, which were held at the offset of that bicrystal's grains, and r²SCAN relaxed the 21 Å between them again, in a slab with about 7 Å or more of each. At 1.08 guests per nm², a learned potential proposed the guest's sites, r²SCAN relaxed 6 of them, and the lowest sound one was taken. Each denser cell starts from that site in a smaller repeat, with no new search, so it needn't be the lowest form at its coverage, and whether it would form wasn't calculated. Every cell was relaxed as a bicrystal with guests at one of its two boundaries, whose grains could part and slide, and then between perfect crystals as the clean one was. The guests are an ordered array, and not a random one. The dilute guest had no moment over 0.1 μB, so no cell has spin.", "tests": "On 15 ordered grain boundaries in 11 conductors, 25 Å of each crystal in the slab changed the resistance by at most 0.5%. Relaxing a region about 10 Å thicker around each of those boundaries changed its resistance by at most 2%. As a second code, SIESTA with TBtrans repeated 200 of our smaller ordered boundaries in PBEsol, on the same structures and by the same formula. Of those, 95 had a guest, and 183 were drawn at random. It gave no result on 2 more. Our DFT code's whole resistance differed from SIESTA's by a median 1.3%, and by at most 20%. In seven null tests, in which the guest was the host's own atom in a shaken supercell, the resistance came within 1.5% of the clean boundary's, and our margin for a real change is twice that. Without the refined run, what the guests add in the main method moved by a median 0.2% of the clean boundary's resistance, and by at most 3%, in 51 cells of 19 cases. A null test at copper's coherent twin was then 3.6% off, so without that run the margin is 7% at a boundary that reflects under a tenth.", "lab_check": "We found no usable measurement of what a known amount of an impurity adds to a boundary's resistance. On elemental metals' clean boundaries this method missed its lab check, as in earlier studies, since real polycrystals resisted up to several times as much.", "the_dilute_site": {"about": "In r²SCAN, PBEsol and RPBE, on r²SCAN's structures, scaled to each method's lattice, at a fixed length and at 0 K. A negative energy favours the boundary over the guest's lowest such site in the bulk. In 20 tests, twice the area moved such an energy by about 0.04 eV on average (3 to 6% of the mean size), and by 0.2 eV at most. The lab check above isn't of these energies.", "sort": "in place of Al", "distance_from_the_boundary's_plane_A": 0.0, "segregation_energy_eV": {"r²SCAN": -0.85, "PBEsol": -0.87, "RPBE": -0.83}}, "by_coverage": [{"guests_per_nm2": 1.08, "guests'_spacing_along_their_rows_and_between_those_A": [9.8, 9.5], "doubts": ["Some of these results are doubtful; see the notes after them."], "results": {"r²SCAN": {"specific_resistance_fOhm_m2": 0.64, "conductance_per_fOhm_m2": 0.6009, "perfect_crystal's_ballistic_conductance_per_fOhm_m2": 0.976, "percent_of_channels_reflected": 38.5, "program's_estimate_of_the_k_sum's_error_in_the_conductance_percent": 0.7}, "PBEsol": {"specific_resistance_fOhm_m2": 0.598, "conductance_per_fOhm_m2": 0.6302, "perfect_crystal's_ballistic_conductance_per_fOhm_m2": 1.01, "percent_of_channels_reflected": 37.7, "program's_estimate_of_the_k_sum's_error_in_the_conductance_percent": 0.7}, "LAK": {"specific_resistance_fOhm_m2": 0.658, "conductance_per_fOhm_m2": 0.5872, "perfect_crystal's_ballistic_conductance_per_fOhm_m2": 0.957, "percent_of_channels_reflected": 38.6, "program's_estimate_of_the_k_sum's_error_in_the_conductance_percent": 0.7}}, "clean_boundary's_specific_resistance_fOhm_m2": {"r²SCAN": 0.669, "PBEsol": 0.637, "LAK": 0.677}, "added_resistance_fOhm_m2": {"r²SCAN": -0.029, "PBEsol": -0.039, "LAK": -0.019}, "added_as_percent_of_the_clean": {"r²SCAN": -4, "PBEsol": -6, "LAK": -3}, "agreement": "The change is within our margin of 3% in some of the methods.", "in_r²SCAN": {"guest's_neighbours_within_1.25_times_its_shortest_bonds_A": {"Al": [2.37, 2.38, 2.38, 2.46, 2.46], "Cu": [2.51, 2.52, 2.58, 2.58]}, "widening_over_the_clean_boundary_A": -0.05, "grains'_slide_from_the_start_A": 0.0, "largest_change_in_a_distance_under_3.5_A_from_the_start_A": 0.04, "guest's_Bader_charge_e": "left out, as the program doubted its basins"}, "notes_on_the_results": {"doubts": ["In r²SCAN and PBEsol and LAK this cell or the clean one lacks the second, refined self-consistent run, so their difference is less sure."]}}, {"guests_per_nm2": 4.34, "guests'_spacing_along_their_rows_and_between_those_A": [4.9, 4.7], "doubts": ["Some of these results are doubtful; see the notes after them."], "results": {"r²SCAN": {"specific_resistance_fOhm_m2": 0.699, "conductance_per_fOhm_m2": 0.5806, "perfect_crystal's_ballistic_conductance_per_fOhm_m2": 0.977, "percent_of_channels_reflected": 40.6, "program's_estimate_of_the_k_sum's_error_in_the_conductance_percent": 0.7}, "PBEsol": {"specific_resistance_fOhm_m2": 0.617, "conductance_per_fOhm_m2": 0.6231, "perfect_crystal's_ballistic_conductance_per_fOhm_m2": 1.01, "percent_of_channels_reflected": 38.4, "program's_estimate_of_the_k_sum's_error_in_the_conductance_percent": 0.7}, "LAK": {"specific_resistance_fOhm_m2": 0.736, "conductance_per_fOhm_m2": 0.5613, "perfect_crystal's_ballistic_conductance_per_fOhm_m2": 0.957, "percent_of_channels_reflected": 41.3, "program's_estimate_of_the_k_sum's_error_in_the_conductance_percent": 0.7}}, "clean_boundary's_specific_resistance_fOhm_m2": {"r²SCAN": 0.669, "PBEsol": 0.637, "LAK": 0.677}, "added_resistance_fOhm_m2": {"r²SCAN": 0.03, "PBEsol": -0.021, "LAK": 0.06}, "added_as_percent_of_the_clean": {"r²SCAN": 4, "PBEsol": -3, "LAK": 9}, "agreement": "The methods disagree on the sign.", "in_r²SCAN": {"guest's_neighbours_within_1.25_times_its_shortest_bonds_A": {"Al": [2.36, 2.36, 2.4, 2.48, 2.48], "Cu": [2.44, 2.45, 2.6, 2.6]}, "widening_over_the_clean_boundary_A": -0.12, "grains'_slide_from_the_start_A": 0.01, "largest_change_in_a_distance_under_3.5_A_from_the_start_A": 0.12, "guest's_Bader_charge_e": -2.09}, "notes_on_the_results": {"doubts": ["The methods differ by more than twofold on what the guest adds, so its size is unsettled.", "In r²SCAN and PBEsol and LAK this cell or the clean one lacks the second, refined self-consistent run, so their difference is less sure."]}}], "the_boundary": {"about": "In r²SCAN, for the clean boundary in the periodic bicrystal. A bond joins unlike atoms within 3.2 Å. An atom is disturbed if its neighbours lie, as a root mean square, over a tenth of the shortest bond from their places in either grain. So small an energy is sensitive to the k-points. ", "lattice_constants_A": [6.001, 6.001, 4.8], "energy_J_m2": 0.232, "excess_volume_A3_per_A2": 0.16, "repeat's_area_A2": 23.1, "the_boundary's_plane_is": "a mirror", "disturbed_atoms_per_nm2": 13.0, "net_bonds_missing_per_nm2": 0.0, "shortest_distances_A": {"bicrystal": {"Al–Al": 2.66, "Al–Cu": 2.4, "Cu–Cu": 2.41}, "bulk": {"Al–Al": 2.7, "Al–Cu": 2.56, "Cu–Cu": 2.4}}}, "structure_at_4.34_guests_per_nm2": {"guest's_place_among_the_atoms_between_counted_from_0": 16, "repeat_in_the_plane_A": [[3.0007, 3.8423, 0.0], [-3.0007, 3.8423, 0.0]], "lower_crystal": {"fills_the_heights_below_A": 2.913, "vectors_A": [[3.0007, 3.8423, 0.0], [-3.0007, 3.8423, 0.0], [0.0, 2.9978, 3.7484]], "atoms_A": [["Cu", 3.006, 5.434, 3.85], ["Cu", 3.006, 6.933, 5.724], ["Al", 6.962, 3.938, 3.509], ["Al", 2.05, 4.586, 6.064], ["Al", 3.961, 3.087, 4.19], ["Al", 5.051, 5.437, 5.384]]}, "atoms_between_A": [["Al", 0.965, 3.938, 3.503], ["Cu", 0.006, 1.594, 3.844], ["Al", -2.037, 3.093, 4.198], ["Al", -0.946, 5.434, 5.38], ["Cu", 0.02, 3.094, 5.717], ["Al", 2.073, 4.585, 6.067], ["Al", -2.016, 3.091, 7.252], ["Cu", 0.027, 4.593, 7.59], ["Al", 0.988, 2.246, 7.925], ["Al", 2.083, 4.592, 9.126], ["Cu", 0.014, 6.087, 9.472], ["Al", -0.94, 3.728, 9.795], ["Al", 1.018, 2.274, 11.093], ["Cu", -2.943, 3.77, 11.356], ["Al", 0.927, 5.275, 11.657], ["Al", -1.125, 3.777, 13.21], ["Ni", 1.259, 3.535, 13.21], ["Cu", -0.074, 1.493, 13.21], ["Al", 0.927, 5.274, 14.764], ["Cu", -2.943, 3.769, 15.065], ["Al", 1.018, 2.274, 15.328], ["Al", -0.939, 3.727, 16.626], ["Cu", 0.014, 6.087, 16.949], ["Al", 2.084, 4.592, 17.295], ["Al", 0.989, 2.245, 18.495], ["Cu", 0.028, 4.592, 18.831], ["Al", -2.014, 3.09, 19.169], ["Al", 2.075, 4.584, 20.353], ["Cu", 0.021, 3.093, 20.704], ["Al", -0.945, 5.433, 21.041], ["Al", -2.036, 3.092, 22.223], ["Cu", 0.008, 1.592, 22.577], ["Al", 0.968, 3.936, 22.918]], "upper_crystal": {"fills_the_heights_above_A": 23.508, "vectors_A": [[-3.0007, -3.8423, 0.0], [3.0007, -3.8423, 0.0], [0.0, -2.9978, 3.7484]], "atoms_A": [["Cu", 6.009, 3.089, 20.697], ["Cu", 6.009, 1.59, 22.571], ["Al", 2.052, 4.585, 20.357], ["Al", 6.964, 3.937, 22.911], ["Al", 5.053, 5.436, 21.037], ["Al", 3.964, 3.086, 22.231]]}}, "run_times": ["r²SCAN relaxation between two leads, in our DFT code (57 atoms): 10 s on one H200.", "r²SCAN relaxation of a bicrystal and its third vector, in our DFT code, 2 runs (168 atoms): 47 to 191 s each on 32 vCPUs (AMD EPYC, Intel Xeon).", "r²SCAN relaxation between two leads, in our DFT code, 2 runs (57 to 228 atoms): 75 to 135 s each on 32 vCPUs (AMD EPYC, Intel Xeon).", "r²SCAN transmission in our DFT code, 3 runs (81 to 324 atoms): 74 to 477 s each on one H100.", "PBEsol transmission in our DFT code, 2 runs (81 to 324 atoms): 79 to 380 s each on one H100.", "LAK transmission in our DFT code, 2 runs (81 to 324 atoms): 153 to 604 s each on one H100.", "PBEsol transmission in our DFT code (81 atoms): 2,052 s on 32 vCPUs (Intel Xeon).", "LAK transmission in our DFT code (81 atoms): 1,171 s on 32 vCPUs (AMD EPYC).", "r²SCAN relaxation of a bicrystal and its third vector, in our DFT code, 2 runs (42 atoms): 40 to 70 s each on 16 vCPUs (Intel Xeon)."]}